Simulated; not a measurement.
{"formula": "C12H16GaNO5W", "space_group": "P-1", "property": "Bader charges", "method": {"name": "r²SCAN+rVV10, with Bader's analysis of the density", "program": "our DFT code", "known_error": "In our tests on over 100 crystals, our DFT code's and VASP's mean charges of an element differed by 0.01 e in the median, and by about 0.3 e at most, in perchlorates, where our DFT code's match a calculation with all the electrons."}, "notes": ["Sites are numbered by element in the order of the structure's list, and are given only where an element's atoms differ by 0.05 e or more.", "A Bader charge is not an oxidation state: in a salt it's usually smaller, and in an alloy it also counts how the atoms share the space.", "Our own script averages the atoms' charges, and gives any maximum of the density on a bond between two like atoms of a non-metal or metalloid to those atoms.", "The values leave out spin–orbit coupling.", "The remaining notes are on the crystal's structure and ground state.", "In a crystal of molecules, the gap in r²SCAN+rVV10 was typically 35 to 45% narrower than by G₀W₀ in our tests."], "structure": {"cell": {"a": 6.874, "b": 10.265, "c": 11.245, "alpha": 79.13, "beta": 85.21, "gamma": 73.56}, "sites": [["N", "2i", 0.1954, 0.1591, 0.3013], ["H", "2i", -0.0014, 0.4134, 0.439], ["H", "2i", -0.0093, 0.8979, 0.5542], ["H", "2i", 0.0292, 0.9449, 0.692], ["H", "2i", 0.0833, 0.644, 0.9198], ["H", "2i", 0.1007, 0.4372, 0.1044], ["H", "2i", 0.1367, 0.4823, 0.3166], ["H", "2i", 0.1986, 0.5134, 0.7516], ["H", "2i", 0.145, 0.1401, 0.1259], ["H", "2i", 0.2655, 0.7048, 0.5987], ["H", "2i", 0.2632, 0.2113, 0.461], ["H", "2i", 0.2781, 0.7395, 0.7451], ["H", "2i", 0.3366, 0.2211, 0.1369], ["H", "2i", 0.333, 0.9344, 0.2154], ["H", "2i", 0.3642, 0.9156, 0.4652], ["H", "2i", 0.3885, 0.2748, 0.3288], ["H", "2i", 0.38, 0.9831, 0.7055], ["Ga", "2i", 0.4202, 0.978, 0.3348], ["W", "2i", 0.3928, 0.7501, 0.205], ["C", "2i", 0.0046, 0.8623, 0.6516], ["C", "2i", 0.0267, 0.3573, 0.1444], ["C", "2i", 0.0813, 0.6111, 0.7357], ["C", "2i", 0.0729, 0.3961, 0.3515], ["C", "2i", 0.1222, 0.7537, 0.2952], ["C", "2i", 0.1761, 0.7279, 0.6809], ["C", "2i", 0.1843, 0.2154, 0.169], ["C", "2i", 0.2433, 0.2598, 0.3662], ["C", "2i", 0.2588, 0.8376, 0.0419], ["C", "2i", 0.3293, 0.2393, 0.8661], ["C", "2i", 0.4299, 0.5656, 0.1611], ["C", "2i", 0.4681, 0.3423, 0.6365], ["O", "2i", 0.0261, 0.2429, 0.6484], ["O", "2i", 0.1687, 0.2349, 0.9007], ["O", "2i", 0.1874, 0.8842, 0.9495], ["O", "2i", 0.3859, 0.3982, 0.5485], ["O", "2i", 0.4521, 0.459, 0.1339]], "relaxed_in": "r²SCAN+rVV10", "starting_structure": "a measured one from the Crystallography Open Database"}, "values": {"mean_charges_e": {"N": -1.11, "H": -0.05, "Ga": 1.22, "W": 1.56, "C": 0.43, "O": -1.2}, "charges_of_unlike_sites_e": {"H1": 0.02, "H2": 0.03, "H3": 0.04, "H4": 0.02, "H5": 0.02, "H6": 0.01, "H7": 0.01, "H8": 0.05, "H9": 0.01, "H10": 0.04, "H11": 0.02, "H12": 0.04, "H13": -0.45, "H14": -0.38, "H15": 0.04, "H16": -0.37, "C1": 0.28, "C2": 0.01, "C3": 0.06, "C4": 0.01, "C5": 0.86, "C6": 0.0, "C7": 0.29, "C8": 0.28, "C9": 0.89, "C10": 0.86, "C11": 0.81, "C12": 0.84}, "mean_basin_volumes_Å3": {"N": 8.4, "H": 7.4, "Ga": 14.3, "W": 13.9, "C": 9.5, "O": 19.8}}, "ground_state": {"method": "r²SCAN+rVV10", "program": "our DFT code", "energy_above_hull_meV_per_atom": 319, "magnetic_order": "none"}, "notes_on_the_results": {"notes": ["The remaining notes are on the crystal's structure and ground state.", "Its volume ends 7% smaller than in the measured structure from which it began. The calculation leaves out thermal and zero-point expansion."]}, "run_times": {"this_property": ["Our DFT code, r²SCAN+rVV10 single point with Bader charges (72 atoms, 60 k-points): 66 s on 16 vCPUs (Intel Xeon)."]}}